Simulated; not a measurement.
{"formula": "SrMg3Sn2", "space_group": "C2/m", "property": "Mössbauer parameters", "of": {"nucleus": "119Sn"}, "method": {"name": "r²SCAN", "program": "dft", "known_error": "In our tests its isomer shifts missed 27 measured ones by 0.12 mm/s on average, and its splittings were typically a quarter off, and too large for tin(II)."}, "notes": ["The parameters are for atoms at rest. Velocities are for the γ ray of 23.87 keV. The splitting has the sign of eQVzz, for the excited level's tabulated quadrupole moment Q of −132 mb (Stone, IAEA, INDC(NDS)-0833, 2021). A site's number counts its element's sites in the structure's order.", "The isomer shift is against CaSnO₃ or SnO₂, from the density at the nucleus by a straight line that is fitted to the measured shifts of 27 sites. How well it ranks similar crystals hasn't been tested.", "Spin–orbit coupling is left out, which can move the gradients at and beside Sn. In our tests it moved some heavy elements' by next to nothing, and Bi's in Bi₂Se₃ by over half."], "values": {"sites": {"Sn1": {"isomer_shift_mm_per_s": 1.93, "quadrupole_splitting_mm_per_s": -0.3, "Vzz_1e21_V_per_m2": 3.52, "asymmetry": 0.39, "Vzz_axis": "at 23° to its shortest bond (to Mg)"}, "Sn2": {"isomer_shift_mm_per_s": 1.95, "quadrupole_splitting_mm_per_s": -1.41, "Vzz_1e21_V_per_m2": 16.8, "asymmetry": 0.22, "Vzz_axis": "towards a neighbouring Sn"}}, "mean_isomer_shift_mm_per_s": 1.94}, "structure": {"cell": {"a": 18.131, "b": 4.645, "c": 8.779, "beta": 116.81}, "sites": [["Sr", "4i", 0.1422, 0, 0.0571], ["Mg", "4i", 0.0468, 0, 0.3879], ["Mg", "4i", 0.3161, 0, 0.5473], ["Mg", "4i", 0.4058, 0, 0.3304], ["Sn", "4i", 0.2051, 0, 0.7046], ["Sn", "4i", 0.4863, 0, 0.8231]], "relaxed_in": "r²SCAN", "starting_structure": "a calculated one from the Alexandria database"}, "ground_state": {"method": "r²SCAN", "program": "dft", "energy_above_hull_meV_per_atom": 51, "magnetic_order": "none"}, "notes_on_the_results": {"notes": ["At Sn1, a coarser mesh of k-points changes the quadrupole splitting by 0.02 mm/s.", "By Löwdin's projections, Sn1's valence shell holds 1.60 s and 4.07 p electrons, of which the p orbital along the axis of Vzz holds 1.34 electrons, and the two across it 1.36 each on average; Sn2's valence shell holds 1.54 s and 3.79 p electrons, of which the p orbital along the axis of Vzz holds 1.07 electrons, and the two across it 1.36 each on average. These counts move charge from anions to cations, so they compare only between sites with like neighbours, and to about 0.03 electron. In our tests such counts followed large changes of a gradient, but not always those of about 10%. In a few test crystals an s electron was worth about +3.6 mm/s of shift, and a p electron −0.4.", "The remaining notes are on the crystal's structure and ground state.", "Another structure of this formula, one from Alexandria in space group C2/m too but with its atoms arranged differently, lies 16 meV per atom below the crystal."]}, "run_times": {"this_property": ["r²SCAN single point with electric field gradients, 2 runs (12 atoms): 11 s (288 k-points) and 21 s (648 k-points) on 16 vCPUs (AMD EPYC).", "r²SCAN single point (12 atoms, 288 k-points): 16 s on 16 vCPUs (AMD EPYC).", "Together these used 13 vCPU-minutes."]}}